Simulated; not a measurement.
{"formula": "BaGdCo2O5", "space_group": "P4/mmm", "property": "optical response and colour of a metal", "method": {"name": "r²SCAN+U (U = 2.3 eV on Co)", "program": "dft", "known_error": "In our tests on 21 metals, its reflectance near 633 nm missed the measured one by 4 percentage points in the median, but by 19 to 28 in copper, TiN and AuAl₂, and in an earlier test by 38 in VN."}, "notes": ["The spectrum is that of independent particles, without local fields or spin–orbit coupling. The free electrons' damping isn't calculated, but taken as 0.1 eV. The transitions between bands are smeared by 0.1 eV, and their lifetimes, which would smooth peaks and dips, are left out.", "A reflectance is a flat surface's at normal incidence, and the colour is that of its mirror reflection in daylight. They and ε are means over polarisations. The film is free-standing and has that mean ε, and the sunlight is AM1.5G. The sphere is far smaller than the wavelength, and a value for a range is a mean over photon energy.", "The lowest plasmon is taken as the first energy at which ε₁ rises through zero with an ε₂ under 2, or under 5 if that zero is sharp. The strongest peak of energy loss can lie far higher.", "The remaining notes are on the crystal's structure and ground state.", "r²SCAN+U can choose the wrong magnetic order, or give one to a crystal that really has none."], "caution": "The crystal's structure or ground state is in some doubt; see the notes after the results.", "values": {"unscreened_plasma_energy_of_free_electrons_eV": 2.57, "least_unscreened_plasma_energy_over_polarisations_eV": 0.11, "polarisation_of_plasmon_and_onset": "across c", "lowest_plasmon_eV": 1.37, "interband_onset_eV": null, "width_of_clear_window_above_plasmon_eV": 0.02, "reflectance_percent": {"450 nm": 16, "550 nm": 13, "633 nm": 11, "650 nm": 11}, "permittivity_at_633_nm": {"ε1": 3.7, "ε2": 1.0}, "interband_ε2": {"0.5 eV": 2.3, "0.75 eV": 2.0, "1 eV": 0.81, "1.25 eV": 0.72, "1.5 eV": 0.84, "2 eV": 0.97, "3 eV": 1.6, "5 eV": 1.6}, "colour_CIELAB": {"L*": 43, "a*": 0, "b*": -7, "C*": 7}, "sunlight_absorbed_by_an_opaque_piece_percent": 76, "daylight_through_a_10_nm_film_percent": 86, "width_of_hyperbolic_range_eV": 0.93, "absorption_of_a_small_sphere_in_water_um2_per_um3": {"400 to 700 nm": 6.1, "700 to 1350 nm": 16}, "mean_interband_ε2_from_800_to_2500_nm": 1.2}, "structure": {"cell": {"a": 3.896, "c": 7.576}, "sites": [["Ba", "1a", 0, 0, 0], ["Gd", "1b", 0, 0, 0.5], ["Co", "2h", 0.5, 0.5, 0.2599], ["O", "1c", 0.5, 0.5, 0], ["O", "4i", 0, 0.5, 0.3097]], "relaxed_in": "r²SCAN+U (U = 2.3 eV on Co)", "starting_structure": "a calculated one from the Materials Project"}, "ground_state": {"method": "r²SCAN+U", "program": "dft", "energy_above_hull_meV_per_atom": 27, "magnetic_order": "ferrimagnetic", "kind_of_order_is_decided_in_this_method": false}, "notes_on_the_results": {"notes": ["The free electrons' plasma energy is 2.57 eV (3.1 across c and 0.1 along c). The plasmon is given for light polarised across c, where the crystal conducts best. With the transitions between bands, the lowest plasmon lies at 1.37 eV, where that polarisation's ε₁ rises through zero and ε₂, with the free electrons' part, is 1.4. By axis, the lowest plasmons are: 1.37 eV across c and none under 8 eV along c.", "Up to 8 eV, the mean ε₂ of the transitions between bands has a local peak of 3.7 at 3.8 eV. For light polarised across c, the ε₂ of the transitions between bands is already over 1 at 0.3 eV, the lowest energy that is looked at, so no onset is given. But it falls under 1 higher up. Counting only energies below 5 eV, it stays there longest from 0.97 eV, and that stretch ends at 1.39 eV. It stays under 1 from the plasmon up to 1.39 eV, which is a clear window of 0.02 eV, less than the transitions are smeared by.", "At 633 nm, depending on the polarisation, it reflects 9% across c and 16% along c, a contrast of 7 points.", "Between 0.5 and 5 eV, a small sphere of it in water absorbs with its most prominent peak at 1.10 eV, where its cross-section for each volume is 52 μm² per μm³ and ε is −3.3 + 1.5i for the polarisation that absorbs most. The sphere's plasmon needs ε₁ near −3.5 and a small ε₂.", "From 0.3 eV, the lowest energy that is looked at, to 1.23 eV the crystal is hyperbolic: ε₁ is negative for one polarisation and positive for another, and in both larger in size than ε₂. The loss matters least at 0.52 eV, where ε is −30 + 9.8i across c and 6.0 + 0.59i along c. Its upper end is set by the negative ε₁, and just beyond it ε is −1.2 + 1.3i across c.", "These are the figures of the magnetic order that is given, and can change much with that order. The plasma energy and colour can be far off if the moments are false. Its magnetic order, with its orbitals, has less symmetry than the structure, and so adds to any difference between polarisations. Domains, or warmth, would average that part out. r²SCAN+U misplaces the f levels of Gd, so the transitions from or to them are unreliable.", "The remaining notes are on the crystal's structure and ground state.", "The magnetic order is undecided, since the lowest states are too close to rank with confidence.", "The magnetic order is in doubt, since the runs that ranked the orders may have filled the orbitals differently.", "The crystal comes out as a metal with its U, which suits insulators: a U favours moments, and an order of charges or orbitals that would open a gap can be missed."]}, "run_times": {"this_property": ["r²SCAN+U single point with independent-particle optics (9 atoms, 784 k-points, 64 empty bands, spin-polarised): 69 min on 16 vCPUs (AMD EPYC)."]}}